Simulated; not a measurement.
{"formula": "CoRuGaGe", "space_group": "F-43m", "property": "plasma frequency and Fermi velocity", "method": {"name": "r²SCAN", "program": "The DFT code and BoltzTraP2 26.3.1", "known_error": "In our tests on 28 metals, its plasma frequencies missed the measured ones by 13% in the median and were mostly too high, most of all in the magnets Fe and FeSn, at 1.7 and 2.6 times the measured."}, "notes": ["BoltzTraP2 interpolated the bands from 1224 irreducible k-points. The sums over the Fermi surface are at 300 K, without spin–orbit coupling. The plasma frequency is Drude's, unscreened. All electrons are taken to have one mean free path λ, which isn't calculated. Correlations that make electrons heavier are left out.", "These are the figures of the magnetic order that is given, and can change much with that order.", "The remaining notes are on the crystal's structure and ground state.", "r²SCAN puts the magnetic metals Cr, Fe and Co too low in energy beside many of their compounds, so one that has been made can seem unstable, most of all where that element is among its competing phases.", "r²SCAN can give a metal moments that are too large, or that the real one lacks, and can choose the wrong order."], "caution": "The crystal's structure or ground state is in some doubt; see the notes after the results.", "structure": {"cell": {"a": 5.893}, "sites": [["Co", "4a", 0, 0, 0], ["Ru", "4b", 0.5, 0.5, 0.5], ["Ga", "4c", 0.25, 0.25, 0.25], ["Ge", "4d", 0.75, 0.75, 0.75]], "relaxed_in": "r²SCAN", "starting_structure": "a calculated one from the Alexandria database"}, "values": {"plasma_frequency_eV": 4.78, "rms_fermi_velocity_1e5_m_per_s": 6.03, "resistivity_times_mean_free_path_1e-16_ohm_m2": 15.1}, "ground_state": {"method": "r²SCAN", "program": "dft", "energy_above_hull_meV_per_atom": 138, "magnetic_order": "antiferromagnetic"}, "notes_on_the_results": {"notes": ["On their own k-mesh, these sums have 0.31 states per eV and atom at the Fermi level.", "The remaining notes are on the crystal's structure and ground state.", "In its magnetic order, a distortion strains the crystal by up to 0.4%, which is averaged out in the structure that is given."]}, "run_times": {"this_property": ["r²SCAN single point with band energies, 8 runs (8 atoms, 864 k-points, spin-polarised): from 14 s (bands at 84 k-points) to 46 s (bands at 320 k-points) on 16 vCPUs, summing to 4.3 min.", "BoltzTraP2, band interpolation and Boltzmann transport, 4 runs (8 atoms, 12 bands): from 9 s (84 irreducible k-points) to 22 s (1,224 irreducible k-points) on 4 vCPUs (Intel Xeon), summing to 62 s.", "Together these used 73 vCPU-minutes."]}}